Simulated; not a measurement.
{"fragment": "SiH2CH3", "formula": "SiCH5", "covered_by": "CO*, 6 in the cell, or 5.7 a nm²", "face": "δ-Ni₂Si(100)", "about": "Part of a network of reactions for the thermal atomic layer deposition of Ni2Si on itself. The slab was cut from the crystal at rev-vdW-DF2's lattice (a = 5.016, b = 3.715, c = 7.040 Å), and is 6.9 Å thick, with its lowest 44% of atoms held and Ni outermost. In rev-vdW-DF2 it had the lowest surface energy, by only 1 to 3%, of 57 endings of 9 low-index faces that aren't polar, each in its smallest cell, at chemical potentials midway between those of the film's equilibria with its two neighbouring solids. In rev-vdW-DF2's tests of this slab with Cl, CO and an adatom, a finer k-mesh than the energies' moved an energy of adsorption by up to 0.007 eV (0.5%), a wider cell (where the site was the same) by 0.009 eV (0.7%), and more held layers by 0.07 eV (5.0%), where the percentages are of those energies' mean size. The film is taken to be this form of the crystal, though it may grow in another, or be amorphous.", "method": "Plane-wave PAW DFT in our DFT code. rev-vdW-DF2 made the structures and vibrations, from starts that learned potentials proposed, and r²SCAN+rVV10, optB88-vdW and RPBE are single points on those structures. optB88-vdW is close kin to rev-vdW-DF2, so their agreement shows little. RPBE has no dispersion, so it binds large fragments too weakly, to the slab and to each other. A star marks what is adsorbed. Energies are electronic, with no zero-point energy unless they say so. PET-MAD ran with D3 dispersion. The slab is Ni48Si24, with its lowest 32 atoms held, in a cell of 1.05 nm² by 25 Å, with a dipole correction. Its k-mesh is 2×2 shifted for structures and 3×3 for energies, which are extrapolated from a Gaussian smearing of 0.2 eV. Each energy had a search for lower electronic states. rev-vdW-DF2's also tested for a magnet, and the other methods have spin only where it found one. In a bond or a structure the slab's atoms are marked (s) and the layer's (l), and z is from the slab's highest atom under the layer alone. Atoms count as bonded within 1.22 times the sum of their covalent radii plus 0.1 Å, and hollows of different stacking aren't told apart. Wavenumbers are with the slab held still, so by the reduced mass the stretch of a bond to one of its atoms is too low, by up to about half where that atom is much the lighter. The layer is held still too, so the stretch of a heavy atom's bond to one of its light atoms can be several times too low. The layer's copies are spectators, and whatever the equation names is added to them. Every structure has that same count, which stay whole on the slab but are arranged anew, and its energy is taken against the layer alone, as its own search arranged it, which needn't be the lowest way. What is added can squeeze the spectators into the rest of a small cell, which can cost more than on a wide face at this coverage. Only a metal atom that is added, bare or in a complex, may bond to spectators, and not if one of its ligands is their like. Any other bond to one counts as another species, and so as another step. Whether such a layer would form, or last at a process's temperature, isn't tested here.", "the_layer_alone_in_rev-vdW-DF2": {"copies_by_their_bonds": {"C to 1 Ni": 6}}, "known_errors": ["Against 9 binding energies of H, O and small molecules on Ru, Rh and Ir, derived from measurements, the mean absolute error was 0.33 eV (29% of the mean size) in rev-vdW-DF2, 0.49 (43%) in r²SCAN+rVV10, 0.33 (29%) in optB88-vdW and 0.29 (25%) in RPBE. In rev-vdW-DF2, all of them were too strong. RPBE's error is mostly that of NH₃ and two alkanes, which it binds too weakly or not at all. In rev-vdW-DF2, 7 differences between them of over 0.2 eV (0.61 on average) were 25% off, and 100% had the right sign. So rev-vdW-DF2 missed our pass mark (0.2 eV and 25%, with differences under 50% off and 85% right in sign). Trends between faces are barely tested. No measured case had a halogen, a precursor or a large ligand, or was on Mo or a compound.", "That check is of clean faces. Among spectators only two values were checked, water's binding among O on Ru and CO's barrier to burning among O on Rh (with 0.44 of a layer, against the measured 0.5), and the mean absolute error was 0.18 eV (20% of the mean size) in rev-vdW-DF2, 0.33 (37%) in r²SCAN+rVV10, 0.18 (21%) in optB88-vdW and 0.27 (30%) in RPBE. These are too few for a pass.", "A lower arrangement may exist. A fragment that is no step's reactant has seldom had such a start.", "Of 161 random states and tops on covered faces, a search twice as long from another seed found one lower by over 0.1 eV for 29 (18%), by 1.12 eV at most, and only a higher one for 25. It found one for 1 of the 2 that had none.", "In 14 random cases with no spin in the narrower cells, VASP's r²SCAN+rVV10 gave the saddles' heights over their two ends within 0.008 eV of this program's on average (1.0% of their mean size), and 0.04 eV at worst."], "search": "The learned potential PET-MAD relaxed 64 starts, and then 32 changes to the lowest. Some were set aside, as it bonded to a spectator (10 starts). Another learned potential relaxed the lowest again. DFT relaxed 4 of the proposed structures.", "reaction": "CH4(g) + SiH4(g) → SiH2CH3* + 1.5 H2(g)", "its_energy_eV": {"covered": {"rev-vdW-DF2": -0.94, "r²SCAN+rVV10": -1.12, "optB88-vdW": -0.9, "RPBE": 0.03, "range": "1.15 eV, 154% of their mean size (0.22 eV without RPBE)", "signs": "too near zero to tell"}, "clean": {"rev-vdW-DF2": -1.74, "r²SCAN+rVV10": -2.05, "optB88-vdW": -1.53, "RPBE": -0.94}}, "rise_from_the_clean_face_eV": {"rev-vdW-DF2": 0.81, "r²SCAN+rVV10": 0.93, "optB88-vdW": 0.63, "RPBE": 0.96, "range": "0.33 eV, 40% of their mean size (0.30 eV without RPBE)", "signs": "agree"}, "in_rev-vdW-DF2": {"bonded": "Si to 2 Ni; H to 1 Ni", "bonded_on_the_clean_face": "Si to 3 Ni; H to 1 Ni (×2)", "bonds_to_the_slab_Å": {"Si5–Ni(s)": [2.3, 2.31], "H6–Ni(s)": [1.61]}, "own_bonds_Å": {"C1–H2": 1.1, "C1–H3": 1.09, "C1–H4": 1.1, "C1–Si5": 1.87, "Si5–H6": 1.69, "Si5–H7": 1.5}, "bader_charge_e": 0.22, "bader_charges_e": {"C1": -0.72, "H2": 0.03, "H3": 0.03, "H4": 0.04, "Si5": 1.99, "H6": -0.5, "H7": -0.65}, "work_function_eV": {"the_layer_alone": 5.7, "with_it": 5.38}, "wavenumbers_cm-1": "88 102 153 178 188 282 434 648 674 706 742 878 1172 1227 1394 1402 1531 2145 2943 3010 3071", "to_the_nearest_spectators_Å": ["H3–C(l) 2.66", "H7–C(l) 2.69", "H3–C(l) 2.85"], "structure_Å": "C1 0.00 0.00 2.84; H2 0.83 0.72 2.89; H3 0.41 -0.99 2.64; H4 -0.49 -0.02 3.83; Si5 -1.26 0.52 1.56; H6 -2.37 -0.75 1.58; H7 -2.08 1.62 2.17; Ni(s) -0.56 1.00 -0.59; Ni(s) -2.28 -0.80 -0.03; C(l) 2.68 -1.46 1.32; C(l) -3.12 3.95 1.32; C(l) 0.24 -3.70 1.74"}, "run_times": ["a search for a fragment's layers with the learned potential PET-MAD (112 atoms): 4,357 s on 16 vCPUs (AMD EPYC).", "anneals by molecular dynamics, and relaxations with a learned potential, and not DFT (84 atoms): 110 s on one shared H100.", "relaxations with a learned potential, and not DFT, 2 runs (84 to 91 atoms): 2 s each on one shared H100.", "rev-vdW-DF2 relaxation of a slab in our DFT code, 9 runs (84 to 91 atoms): 81 to 246 s each on 16 vCPUs (AMD EPYC, Intel Xeon).", "rev-vdW-DF2 single point on a slab in our DFT code, with a search for lower electronic states, 4 runs (84 to 91 atoms): 28 to 431 s each on 16 vCPUs (AMD EPYC, Intel Xeon).", "a search for a fragment's poses with the learned potential PET-MAD (79 atoms): 317 s on 16 vCPUs (Intel Xeon).", "a search for a fragment's poses among spectators with the learned potential PET-MAD (91 atoms): 369 s on 16 vCPUs (AMD EPYC).", "r²SCAN+rVV10 single point on a slab in our DFT code, with a search for lower electronic states, 2 runs (84 to 91 atoms): 256 to 352 s each on 16 vCPUs (Intel Xeon).", "optB88-vdW single point on a slab in our DFT code, with a search for lower electronic states, 2 runs (84 to 91 atoms): 78 to 115 s each on 16 vCPUs (AMD EPYC, Intel Xeon).", "RPBE single point on a slab in our DFT code, with a search for lower electronic states, 2 runs (84 to 91 atoms): 32 to 42 s each on 16 vCPUs (AMD EPYC).", "rev-vdW-DF2 force constants of an adsorbate by finite differences in our DFT code, 2 runs (91 atoms): 305 to 376 s each on 16 vCPUs (AMD EPYC)."]}